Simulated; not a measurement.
{"formula": "Na3La2YS6", "space_group": "C2/m", "property": "band gap", "method": {"name": "HSE06, without phonons or spin–orbit coupling, but for the values that name the coupling", "program": "dft", "known_error": "In our tests on 150 semiconductors to which it gave 1 to 4 eV, HSE06 missed the measured gap by 0.3 eV on average, and was up to about 1 eV too narrow in ionic ones."}, "notes": ["HSE06's band edges were sought on its k-mesh, at points where the ground state's bands lie at or near their edges, and where its own levels pointed to a narrower gap. So a place that symmetry doesn't fix is usually taken from those bands, and is only rough.", "Coordinates of k are in the reciprocal axes of the conventional cell."], "structure": {"cell": {"a": 7.175, "b": 12.431, "c": 7.041, "beta": 109.87}, "sites": [["Na", "2a", 0, 0, 0], ["Na", "4g", 0, 0.335, 0], ["La", "4h", 0, 0.1667, 0.5], ["Y", "2d", 0, 0.5, 0.5], ["S", "4i", 0.2565, 0, 0.732], ["S", "8j", 0.2386, 0.3395, 0.7345]], "relaxed_in": "r²SCAN", "starting_structure": "a calculated one from the Alexandria database"}, "values": {"band_gap_eV": 3.36, "gap_type": "indirect", "valence_top_at": "near k = (0, 0.5, 0)", "conduction_bottom_at": "zone-boundary point k = (0, 1, 0)", "least_direct_gap_eV": 3.55, "least_direct_gap_at": "zone-boundary point k = (0.5, 0.5, −0.5)", "band_gap_with_spin_orbit_eV": 3.35}, "ground_state": {"method": "r²SCAN", "program": "dft", "energy_above_hull_meV_per_atom": 7, "band_gap_eV": 2.87, "magnetic_order": "none"}, "notes_on_the_results": {"notes": ["At their nearest, the two edges' k-points lie 0.25 Å⁻¹ apart.", "The gap with spin–orbit coupling is HSE06's, less the 0.01 eV that the coupling takes from the gap in r²SCAN on this structure."]}, "run_times": {"this_property": ["HSE06 single point with band energies (12 atoms, 36 k-points, bands at 4 k-points): 20 s on 16 vCPUs (Intel Xeon).", "r²SCAN+SOC single point with band energies (12 atoms, 36 k-points, with a search for the band edges over many further k-points): 18 s on 16 vCPUs (Intel Xeon).", "Together these used 10 vCPU-minutes.", "Of these, the runs added for a study of the band edges with spin–orbit coupling (methods run: r²SCAN+SOC) used 4.8 vCPU-minutes.", "A calculation may also rest on runs that weren't added for it."]}}